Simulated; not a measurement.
{"material": "amorphous Sc₂O₃", "defect": "interstitial Na", "method": "These results are calculated by density functional theory, in the hybrid HSE06 unless a key names another functional. The film is modelled by 6 periodic cells, with no surface, which were chosen from 11 for a low energy and a wide gap. First the learned potential PET-MAD-S 1.6 quenched them from the melt at about 300 K/ps, with springs to keep hot anions from pairing. r²SCAN then aged each by keeping whichever of over 100 local disturbances lowered it, and r²SCAN+rVV10 relaxed it to zero stress. Plain r²SCAN then relaxed its atoms once more. Each site is a random hollow of a cell. The film only relaxes about the defect, and isn't melted or annealed with it, so an impurity that was there during growth may be bonded otherwise. The search can move the defect by a bond or more, and to another place at each charge. Our plane-wave PAW DFT code relaxed each charge at fixed volume and spin, first in r²SCAN (500 eV) from distorted starts and from the neighbouring charges' structures, and then in HSE06 (450 eV) from the best of those, at Γ. Spin–orbit coupling and zero-point motion are left out. Charged cells have Kumagai and Oba's correction, and vertical levels that of Gake et al., both in our own code, with the film's dielectric constants from perturbation theory in r²SCAN, at Γ in one to three of its cells.", "known_error": "In our tests, mostly on vacancies, H and main-group guests in oxides and nitrides, a site's thermodynamic level in HSE06 moved by 0.05 eV in VASP at the same structures (root mean square), by 0.2 in a cell four times as large, and by 0.2 with 60% more starts, which moved a mean of six sites by 0.1. Most hardly moved, and a few by 1 eV or more. Those starts moved HSE06's vertical levels by 0.4 eV, and formation energies in both HSE06 and r²SCAN by 0.2, apart from two sites in Si₃N₄. Where we compared them, HSE06's gaps of such cells lay from about 1.5 eV under measured ones (SiO₂ and AlN) to about 1 over (Nb₂O₅), so whether a level near an edge is in a real film's gap isn't settled.", "check_against_measurements": "In HSE06, eleven vertical levels in amorphous oxides were 0.9 eV from measured absorption, photoemission and detrapping energies (root mean square), which misses our bar of 0.6, though an absorption also has the attraction that these leave out. The error in a change was 1.2 eV, against 2.1 for predicting none. HSE06's thermodynamic levels in two silicate glasses failed against redox potentials in melts: under 80% of pairs were in order, and changes were worse than predicting none. A melt compensates each charge and these cells don't, and the errors follow the defect's charge, by about 1 eV for each unit.", "definitions": "A level is the Fermi level at which two relaxed charges are equal in energy, whatever barrier lies between them. A vertical level keeps the atoms of its first charge, and has no attraction between electron and hole. Each method's edges are its own highest filled and lowest empty levels of the same cell with nothing added. They can be tail states, and they and the film's own traps can lie on the miscoordinated atoms that a fast quench leaves. U is the level at which a charge gains an electron less that at which it loses one. It is given only at sites where every carrier is on or beside the defect, and the spin on the Na changes in both steps with no bond between anions made or broken, so its mean needn't be the difference of the mean levels. A carrier counts as spread if under about half of it lies in a sphere of 15 atoms' volume. So small a cell can't hold a shallow, hydrogen-like state. A state with no unpaired electron is spin-restricted. Each method has its own state of each charge, which is the lowest that it found, except that one with a spread carrier has to be 0.7 eV lower to count, and one with a carrier trapped elsewhere 0.5 eV. Charges that weren't tried can be lower, as the film itself can trap further carriers. A bond is any contact within 0.45 Å of the covalent radii's sum that no third atom bridges at over 80°. Formation energies have the Fermi level at the method's own valence edge, and exchange atoms with bcc Na. They leave out what the glass itself gained, where undoing the defect shows a gain. If the Na held all the change, its formal valence would be the charge. An atom's spin or share is that in its Voronoi cell.", "charges_tried": ["+1", "0"], "site": "1 of 6", "place_angstrom": [9.48, 7.63, 0.56], "the_host_cells_atoms_by_number_of_bonds_in_r2scan": {"O": {"3": 4, "4": 51, "5": 8}, "Sc": {"5": 5, "6": 28, "7": 9}}, "structure_before_relaxing_made_from_the_r2scan_host": {"lattice_angstrom": [[10.587, -0.174, -0.213], [-0.176, 10.63, -0.289], [-0.214, -0.291, 10.99]], "positions_angstrom": {"O1": [7.48, 3.01, 3.2], "O2": [3.32, 0.96, 7.5], "O3": [-0.55, 3.0, 2.89], "O4": [5.88, 6.0, 7.72], "O5": [9.11, 4.94, 4.16], "O6": [10.63, 7.21, -0.68], "O7": [1.96, 3.74, 3.18], "O8": [6.01, 0.62, 4.4], "O9": [0.87, 6.06, 4.44], "O10": [5.99, 0.37, 7.21], "O11": [0.23, 1.88, 7.98], "O12": [7.01, 1.21, 1.12], "O13": [8.42, 7.66, 8.18], "O14": [2.43, 4.16, 0.59], "O15": [3.97, 6.04, 3.98], "O16": [9.09, 2.67, 5.72], "O17": [1.48, 0.94, 2.59], "O18": [4.4, 0.67, 1.98], "O19": [3.49, 9.2, 10.51], "O20": [4.55, 3.31, 3.71], "O21": [0.5, -0.66, 5.64], "O22": [2.6, 6.56, 9.96], "O23": [5.33, 4.01, 9.64], "O24": [2.89, 8.97, 2.22], "O25": [9.31, 7.38, 5.75], "O26": [5.19, 6.77, 10.14], "O27": [-0.22, 4.79, 1.1], "O28": [3.44, 3.02, 5.84], "O29": [7.9, 5.2, 9.62], "O30": [2.44, 8.06, 5.37], "O31": [6.29, 8.31, 6.71], "O32": [7.9, 6.44, 2.11], "O33": [9.21, 9.9, 1.28], "O34": [9.3, -0.58, 9.27], "O35": [10.46, 4.31, 9.16], "O36": [2.51, 6.45, 1.64], "O37": [7.63, 8.29, 3.86], "O38": [5.74, 8.94, 1.67], "O39": [5.2, 6.13, 1.6], "O40": [1.0, 9.9, 7.99], "O41": [2.87, 3.74, 8.76], "O42": [10.04, 1.95, 0.08], "O43": [3.47, 8.77, 7.67], "O44": [2.17, 1.66, -0.06], "O45": [3.41, 0.31, 4.92], "O46": [8.41, 10.31, 6.4], "O47": [7.67, 4.02, 0.64], "O48": [0.85, 4.42, 6.59], "O49": [7.68, 2.36, 9.05], "O50": [4.76, 1.13, 10.14], "O51": [6.19, 9.74, 9.3], "O52": [3.43, 5.86, 6.79], "O53": [4.94, 3.3, 1.1], "O54": [5.1, 8.5, 4.46], "O55": [0.17, 8.19, 3.0], "O56": [0.59, 7.31, 7.88], "O57": [0.76, 9.56, 10.6], "O58": [7.57, 7.7, 10.86], "O59": [9.23, 0.4, 3.84], "O60": [1.06, 2.11, 5.28], "O61": [6.05, 3.31, 6.33], "O62": [6.46, 5.66, 4.92], "O63": [8.41, 4.9, 7.05], "Sc64": [0.43, 0.69, 9.72], "Sc65": [6.79, 9.69, 5.19], "Sc66": [2.12, 2.69, 7.25], "Sc67": [1.84, 8.38, 9.21], "Sc68": [9.62, 8.96, -0.51], "Sc69": [0.35, 4.0, 4.53], "Sc70": [4.34, 7.64, 6.19], "Sc71": [6.87, 6.0, 0.25], "Sc72": [2.42, 10.6, 0.84], "Sc73": [9.07, 3.46, 10.37], "Sc74": [7.63, 3.8, 5.05], "Sc75": [2.07, 7.37, 3.38], "Sc76": [7.68, 0.33, 8.44], "Sc77": [1.48, 6.38, 6.34], "Sc78": [4.59, -0.18, 8.61], "Sc79": [3.7, 4.7, 2.22], "Sc80": [9.48, 6.92, 3.88], "Sc81": [7.75, 8.57, 1.82], "Sc82": [3.38, 2.72, 10.42], "Sc83": [9.91, 3.48, 7.35], "Sc84": [4.92, 1.54, 5.99], "Sc85": [3.99, 7.6, 0.64], "Sc86": [2.63, 2.05, 4.07], "Sc87": [4.37, 9.93, 3.23], "Sc88": [5.88, 6.88, 3.39], "Sc89": [9.96, 0.89, 5.66], "Sc90": [6.76, 4.19, 8.17], "Sc91": [5.75, 2.14, 2.66], "Sc92": [8.86, 1.32, 2.06], "Sc93": [9.84, 8.84, 7.05], "Sc94": [1.0, 2.92, 1.47], "Sc95": [9.56, 6.1, 8.72], "Sc96": [1.3, 5.83, 0.1], "Sc97": [4.56, 4.62, 5.35], "Sc98": [8.75, 4.43, 2.25], "Sc99": [5.46, 10.43, 0.2], "Sc100": [2.15, 9.95, 6.21], "Sc101": [6.19, 2.47, 10.73], "Sc102": [4.03, 5.48, 8.83], "Sc103": [7.51, 6.69, 6.39], "Sc104": [6.52, 7.75, 8.96], "Sc105": [0.09, 10.14, 3.21], "Na106": [9.48, 7.63, 0.56]}}, "gap_in_hse06_ev": 5.59, "gap_in_r2scan_ev": 4.3, "levels": [{"charges": "+1/0", "above_valence_edge_in_hse06_ev": 4.77, "below_conduction_edge_in_hse06_ev": 0.82, "above_valence_edge_in_r2scan_ev": 3.87, "notes_on_hse06": ["Here a carrier lies mainly on the film's atoms beyond the defect's first neighbours at charge 0, in a trap that the film has anyway or that the defect made."]}], "gained_by_the_glass_itself_in_hse06_ev": 0.02, "states_in_hse06": [{"charge": "+1", "unpaired_electrons": 0, "lowest_of_the_charges_tried_at_fermi_levels": "below 4.77 eV", "formation_energy_in_r2scan_ev": -3.09, "correction_included_in_hse06_ev": 0.2, "bonds_of_the_added_Na": "O at 2.13, O at 2.19, O at 2.20, O at 2.27, O at 2.71 Å", "unpaired_electrons_tried_in_either_method": [0], "starts": {"HSE06": 2, "r²SCAN": 8}, "largest_force_ev_per_angstrom": 0.007, "relaxed_positions_of_atoms_that_moved_over_0.15_angstrom": {"O1": [7.34, 3.17, 3.3], "O6": [10.76, 7.24, -0.82], "O16": [8.98, 2.61, 5.81], "Sc68": [9.58, 9.0, -0.68], "Sc92": [8.99, 1.21, 1.87], "Sc96": [1.47, 5.69, -0.13], "Sc98": [8.66, 4.34, 2.34], "Na106": [9.97, 6.78, 1.11]}}, {"charge": "0", "unpaired_electrons": 1, "carriers": "some trapped elsewhere in the film", "lowest_of_the_charges_tried_at_fermi_levels": "above 4.77 eV", "formation_energy_in_r2scan_ev": 0.79, "bonds_of_the_added_Na": "O at 2.15, O at 2.19, O at 2.21, O at 2.28, O at 2.60 Å", "atoms_with_most_spin": [{"atom": "Sc81", "spin": 0.4, "from_the_added_atom_angstrom": 3.0, "bonds": "O at 2.04, O at 2.08, O at 2.09, O at 2.20, O at 2.42 Å"}, {"atom": "Sc99", "spin": 0.32, "from_the_added_atom_angstrom": 5.7, "bonds": "O at 2.11, O at 2.15, O at 2.19, O at 2.20, O at 2.21, O at 2.28 Å"}], "other_minima": [{"uncorrected_energy_over_this_in_hse06_ev": 0.06, "unpaired_electrons": 1}], "unpaired_electrons_tried_in_either_method": [1], "starts": {"HSE06": 3, "r²SCAN": 16}, "largest_force_ev_per_angstrom": 0.034, "relaxed_positions_of_atoms_that_moved_over_0.15_angstrom": {"O1": [7.27, 3.22, 3.34], "O6": [10.76, 7.23, -0.83], "O16": [8.98, 2.59, 5.78], "O17": [1.44, 1.07, 2.52], "O22": [2.66, 6.51, 9.82], "O24": [2.42, 9.24, 2.52], "O25": [9.14, 7.45, 5.76], "O33": [9.34, 9.8, 1.1], "O36": [2.49, 6.56, 1.54], "O38": [5.46, 8.71, 1.75], "O55": [0.03, 8.05, 3.03], "O59": [9.36, 0.29, 3.63], "Sc68": [9.6, 8.98, -0.72], "Sc80": [9.23, 6.97, 3.91], "Sc81": [7.66, 8.75, 1.74], "Sc87": [4.22, 9.92, 3.28], "Sc89": [9.91, 0.86, 5.43], "Sc92": [9.06, 1.16, 1.81], "Sc96": [1.45, 5.73, -0.11], "Sc98": [8.61, 4.31, 2.35], "Sc105": [0.3, 10.01, 3.13], "Na106": [9.87, 6.78, 1.07]}}]}